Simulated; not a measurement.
{"formula": "ZnSiP2", "space_group": "I-42d", "property": "the electronic and static permittivities, Born charges and optical vibrations at Γ", "method": {"name": "the dielectric response, starting from the crystal as relaxed in revPBE", "program": "our DFT code", "run_in": "revPBE", "as_run": ["Our DFT code calculated the response to a field and the vibrations at Γ by perturbation theory in revPBE, for the relaxed crystal. The k-mesh may be coarse for the vibrations. It wasn't refined further, since a small error in their forces would change the static permittivity by under 4%."], "by_quantity": ["birefringence: revPBE, of the electrons alone, at long wavelengths; in size", "refractive index: revPBE, of the electrons alone, at long wavelengths"], "in_general": "Perturbation theory gives the electronic permittivity and, except in most magnets, the Born charges. Where it can't take the ground state's functional, another stands in. Harmonic vibrations give the ions' part. Against measurements, r²SCAN's electronic permittivity was typically 5% off (HSE06's 2%), at worst 31% high or 66% low, and the top frequency 3%. Across 120 crystals, r²SCAN's static permittivity was typically 4% off below 20, and 21% above. Our DFT code gives the electrons' response and force constants. A repeat uses VASP. Our own scripts take slopes where runs give only forces or Berry phases, impose symmetry and sum rules, find the modes, and apply Gonze and Lee's formulas.", "caveats": ["In our tests r²SCAN's ε∞ was 7% above measurement in GaAs, but 29% in Cu₂O, whose band edge has d states."]}, "notes": ["Our DFT code calculated the response to a field and the vibrations at Γ by perturbation theory in revPBE, for the relaxed crystal. The k-mesh may be coarse for the vibrations. It wasn't refined further, since a small error in their forces would change the static permittivity by under 4%."], "caution": "Some of these results are doubtful; see the notes after them.", "structure": {"cell": {"a": 5.455, "c": 10.591}, "sites": [["Zn", "4a", 0, 0, 0], ["Si", "4b", 0, 0, 0.5], ["P", "8d", 0.2685, 0.25, 0.125]], "relaxed_in": "revPBE", "starting_structure": "a calculated one from the Open Quantum Materials Database"}, "values": {"electronic_permittivity": 10.43, "static_permittivity": 12.4, "refractive_index": 3.229, "birefringence": 0.021, "lowest_optical_vibration_at_Γ_in_cm⁻¹": 102, "highest_vibration_at_Γ_without_the_longitudinal_shift_in_cm⁻¹": 463, "highest_vibration_at_Γ_with_the_longitudinal_shift_in_cm⁻¹": 486}, "notes_on_the_results": {"notes": ["Electronic permittivity ε∞, with the ions held: 10.38 in the plane of a and b and 10.52 along c, with a mean of 10.43. Well below the gap and above the vibrations, the mean gives a refractive index of 3.229, and the birefringence is 0.021, with the higher index for a field along c. In revPBE, whose gaps are usually too narrow, the least direct gap is only 1.45 eV, so the index and the figures that follow from it may be too large. In our tests r²SCAN's ε∞ was 7% above measurement in GaAs, but 29% in Cu₂O, whose band edge has d states.", "Born charges in e, as means over directions: Zn +1.76 (principal values +1.55, +1.86 and +1.86), Si +2.16, P −1.96.", "Static permittivity, with the ions free and the cell held: 12.4 in the plane of a and b and 12.4 along c, with a mean of 12.4. Of the 2.00 that the ions add to the mean, 0.67 comes from the vibration at 463 cm⁻¹ (kinetic energy 57% Si and 43% P), 0.31 from that at 327 cm⁻¹ (82% P and 14% Zn) and 0.30 from that at 462 cm⁻¹ (53% P and 47% Si). The lowest vibration that adds 0.1 or more is at 176 cm⁻¹ (37% Zn, 32% P and 31% Si), and adds 0.26. The polar vibrations' mean frequency, weighted by what each adds and taken over inverse squares, is 306 cm⁻¹. That leaves out those under 176 cm⁻¹, which together add only 0.03.", "Optical vibrations at Γ, without the longitudinal shift, in cm⁻¹: 102* (×2), 126, 140*, 176* (×2), 248* (×2), 306* (×2), 307, 317, 318, 327*, 364, 434* (×2), 439, 462*, 463* (×2). Those marked * are infrared-active. The lowest one's kinetic energy is 76% Zn and 20% P, and the highest one's 57% Si and 43% P. With the field that a long polar wave brings, the highest frequency in any direction is 486 cm⁻¹."], "on_the_method": {"caveats": ["In revPBE, whose gaps are usually too narrow, the least direct gap is only 1.45 eV, so the index and the figures that follow from it may be too large."]}}, "run_times": {"this_calculation": ["Our DFT code, revPBE DFPT Γ-point phonons, permittivity and Born charges with their ground state (8 atoms, 147 k-points, 960-point k-mesh for the field's response in a reduced basis): 51 s on 16 vCPUs (AMD EPYC)."]}}